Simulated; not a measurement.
{"formula": "Rb2USb2Se6", "space_group": "C2/m", "property": "Mössbauer parameters", "of": {"nucleus": "121Sb"}, "method": {"name": "r²SCAN+rVV10", "program": "dft", "known_error": "In our tests its isomer shifts missed 16 measured ones by 0.5 mm/s on average, and its quadrupole couplings missed 83 measured ones of various elements, three of them Sb's, by 10% in the median."}, "notes": ["The parameters are for atoms at rest. Velocities are for the γ ray of 37.13 keV. The coupling is eQVzz, for the ground level's tabulated quadrupole moment Q of −543 mb (Stone, IAEA, INDC(NDS)-0833, 2021).", "The hyperfine field rests on the calculated magnetic order, leaves out its orbital and dipolar parts, and isn't given as a value. At Sb in Pd₂MnSb it was 15% too large (Phys. Rev. C 13, OSTI 7362589).", "The isomer shift is against InSb, from the density at the nucleus by a straight line that is fitted to the measured shifts of 16 sites. In our tests that line put InSb itself at +0.47 mm/s, and not at zero. How well it ranks similar crystals hasn't been tested.", "Spin–orbit coupling is left out, which can move the gradients at and beside U and Sb. In our tests it moved some heavy elements' by next to nothing, and Bi's in Bi₂Se₃ by over half.", "The gradients are those of the magnetic state, whose order, uneven filling of the orbitals or slight distortion can give a site a gradient or an asymmetry that the structure's symmetry forbids.", "The remaining notes are on the crystal's structure and ground state.", "A partly filled 5f shell has several states in r²SCAN, and a calculation can end in one that is up to 0.1 eV per atom above the lowest, with another gap and another ranking of the magnetic orders.", "The ground state's moments on uranium are the spins alone, without the orbital moments that spin–orbit coupling brings. The real moments on uranium, and their order, may be quite different, or they may vanish.", "r²SCAN puts the filled 5f levels of uranium too high and the empty ones too low, so the real gap may be much wider than r²SCAN's.", "With spin–orbit coupling a gap in r²SCAN+rVV10 is usually too narrow, so it needn't be nearer the real one than the gap without.", "r²SCAN+rVV10 can choose the wrong magnetic order, or give one to a crystal that really has none."], "caution": "The crystal's structure or ground state is in some doubt; see the notes after the results.", "structure": {"cell": {"a": 7.233, "b": 12.492, "c": 8.4, "beta": 107.04}, "sites": [["Rb", "4g", 0, 0.1681, 0], ["U", "2c", 0, 0, 0.5], ["Sb", "4h", 0, 0.3302, 0.5], ["Se", "4i", 0.2626, 0, 0.3073], ["Se", "8j", 0.2338, 0.1648, 0.6958]], "relaxed_in": "r²SCAN+rVV10", "starting_structure": "a calculated one from the Alexandria database"}, "values": {"sites": {"Sb": {"isomer_shift_mm_per_s": -8.13, "quadrupole_coupling_mm_per_s": 1.44, "Vzz_1e21_V_per_m2": -3.29, "asymmetry": 0.32, "Vzz_axis": "at 45° to its shortest bond (to Se)", "contact_hyperfine_field_T": null}}}, "ground_state": {"method": "r²SCAN+rVV10", "program": "dft", "energy_above_hull_meV_per_atom": 14, "magnetic_order": "antiferromagnetic"}, "notes_on_the_results": {"notes": ["At Sb the calculation gives a contact hyperfine field of size 3.3 T.", "By Löwdin's projections, Sb's valence shell holds 1.95 s and 2.35 p electrons, of which the p orbital along the axis of Vzz holds 0.81 electrons, and the two across it 0.77 each on average. These counts move charge from anions to cations, so they compare only between sites with like neighbours, and to about 0.03 electron. In our tests an imbalance of under 0.2 electron followed the gradient poorly. In a few test crystals an s electron was worth about −19 mm/s of shift, and a p electron +1.", "The remaining notes are on the crystal's structure and ground state.", "The spins lie 7.2 Å or more apart and hardly couple, so they would be paramagnetic at all but the lowest temperatures.", "The ground state's band edges weren't searched for again with spin–orbit coupling, so its gap with that may be too wide."]}, "run_times": {"this_property": ["r²SCAN+rVV10 single point with electric field gradients (22 atoms, 64 k-points, spin-polarised): 6.4 min on 16 vCPUs (Intel Xeon).", "r²SCAN+rVV10 single point (22 atoms, 64 k-points, spin-polarised): 2.5 min on 16 vCPUs (AMD EPYC).", "Together these used 2.4 vCPU-hours."]}}